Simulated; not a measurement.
{"material": "amorphous SiO₂/largely crystalline HfO₂ with an oxide layer of 50% Ho and 50% W", "family": "dipole layers between amorphous silica and largely crystalline hafnia", "design": {"dopant": "W", "codopant": "Ho", "share": 50}, "added_cations_1e14_per_cm2": {"Ho": 3.63, "W": 3.63}, "method": "Learned potentials made this structure. NEP89 quenched the two films, and PET-MAD relaxed them, and then, with every mass set to 25 u, melted the middle of the stack at 5000 K, held it at 3200 K for 4.5 ps, cooled it to 1400 K in 9 ps and then to 100 K, and relaxed it. r²SCAN in our DFT code at 500 eV (PAW, Γ point, dipole correction) then relaxed it for up to 12 steps, towards 0.12 eV/Å. Atoms tagged 0 stayed where the potentials put them, and those tagged 2 moved as one body. The undoped stacks' and crystalline oxides' values were calculated beforehand in our DFT code, with the same PAW files. A threshold shift is the vacuum step of a blank, which is the same stack with a layer of HfO₂, less this stack's. The learned potential is poor for open 4f shells, so it melted Y in place of Ho, and only the DFT relaxation tells the two apart. There Ho is trivalent, with its 4f electrons held in the core, so their levels are left out of the gap.", "check_against_measurements": "This method missed its check: for six elements, differences between mean shifts were 0.32 V off, where 0.25 was allowed and predicting no change gives 0.44. That supports a large change's direction, and not its size. The other quantities are unchecked. No measured shift was compared for Ho. No measured shift was compared for W.", "limits": "There is no silicon channel, gate metal or fixed charge, and the layer was put at the interface by hand. The potentials have no explicit long-range electrostatics. PET-MAD's energies favour large dipoles more than r²SCAN's do, so it probably exaggerates differences between layers. The slab's free faces can set its gap. The melt's height is fixed by an assumed volume for each oxide, which the added thickness mostly repeats.", "note": "This is one small glass. Its step scatters from glass to glass by 0.6 to 1.2 V, depending on the layer, so only the mean of many is a prediction. A state's shares are as our DFT code divides it among the atoms, and another division would give other shares.", "caution": "Some of these results are doubtful; see the notes after them.", "zero_of_the_shifts": "The blank only adds HfO₂ to HfO₂, which should shift nothing, yet its vacuum step lies 0.26 ± 0.05 V from that of the stack with no layer, for an unknown cause. So the zero of these shifts is unsure by about that much, and those from the blank were mostly more negative than the measured ones. This layer's mean shift is negative from the blank and positive from the stack with no layer, so the calculation doesn't show which way it moves a threshold.", "threshold_shift_of_all_cells_V": {"mean": -0.226, "standard_error": 0.082, "cells": 126, "mean_from_the_stack_with_no_layer": 0.037}, "r2SCAN": {"vacuum_step_hafnia_less_silica_eV": -2.576, "slab_gap_eV": 2.325, "highest_filled_state_shares": {"O": 0.94, "Si": 0.03, "Hf": 0.0, "W": 0.0, "Ho": 0.02}, "lowest_empty_state_shares": {"O": 0.38, "Si": 0.0, "Hf": 0.05, "W": 0.55, "Ho": 0.01}, "threshold_shift_V": 0.95, "largest_force_left_eV_per_angstrom": 0.107, "dopants": {"Ho": {"effective_coordination_number": 5.72, "oxygen_bond_angstrom": 2.269, "share_of_its_oxygens_on_Si": 0.41, "share_of_its_oxygens_on_Hf": 0.41}, "W": {"effective_coordination_number": 4.09, "oxygen_bond_angstrom": 1.8, "share_of_its_oxygens_on_Si": 0.06, "share_of_its_oxygens_on_Hf": 0.56}}, "Si_O_Si_bridges": 43, "oxygens_on_one_Si": 10, "O_O_bonds": 0}, "structure_from_the_learned_potentials": {"cell_angstrom": [10.5, 10.5, 30.0], "elements": "O Si O O O O O O O O O O O Si Si Si O O Si Si O O O O Si Si O Si Si O Si O Si O O O O Si O Si Si O O O Si O O O O O Si O O O O O O O Si O Si O Si O O Si Si Si Si O O O O Hf O O O Hf O O O Hf O O Hf O O Hf Hf O O Hf O O O O Hf O O O O Hf Hf O Hf O Hf Hf O Hf O O O Hf O O Hf O O Hf O O O Hf Hf O Hf O O O O Hf Hf O O Hf O O O O O Hf O O O O O O O W Ho O Ho Ho O O W O O W O O O O W O O Ho O O", "tags": "10011000111011110011001000001110011011000111110101101001111000011100110012112122211122112221111112212122222121121222112122112111221221122111222111111111111111111111111111", "positions_angstrom": [[7.218, 8.708, 11.796], [8.002, 7.991, 6.084], [7.133, 3.147, 7.455], [8.003, 6.494, 9.532], [4.009, 5.73, 10.746], [8.863, 3.274, 5.548], [6.727, 7.056, 5.698], [1.797, 2.548, 8.534], [9.476, 7.634, 12.555], [3.121, 2.189, 12.758], [5.625, 7.575, 9.382], [3.029, 1.208, 6.62], [9.358, 10.275, 12.074], [5.915, 9.636, 12.024], [9.73, 3.744, 11.715], [4.556, 5.821, 12.275], [7.755, 9.486, 5.423], [6.931, 1.698, 5.198], [4.456, 3.066, 13.026], [3.637, 8.237, 13.948], [6.109, 5.636, 7.83], [7.339, 0.576, 7.559], [10.411, 3.634, 10.23], [2.779, 5.827, 8.436], [5.842, 5.8, 6.243], [6.678, 1.872, 8.326], [9.803, 2.257, 8.003], [6.895, 0.259, 6.0], [4.507, 8.773, 9.458], [3.358, 0.246, 14.508], [2.263, 1.244, 13.79], [10.271, 7.116, 8.216], [10.006, 3.238, 6.685], [2.088, 8.49, 14.041], [5.524, 2.992, 11.812], [5.298, 10.439, 6.002], [3.998, 4.589, 13.176], [6.719, 3.449, 10.848], [10.113, 4.796, 7.13], [2.876, 5.554, 6.836], [8.895, 7.682, 8.874], [6.238, 4.748, 10.058], [8.082, 3.917, 11.62], [7.058, 2.186, 9.86], [8.843, 8.81, 11.646], [7.662, 3.968, 14.464], [8.03, 8.326, 7.669], [1.465, 6.341, 10.835], [1.516, 6.285, 6.251], [4.913, 9.138, 13.302], [10.491, 0.892, 11.873], [4.183, 9.732, 8.168], [6.33, 0.512, 12.711], [0.881, 2.665, 6.036], [4.234, 6.1, 6.113], [9.235, 8.696, 10.068], [6.112, 6.035, 12.474], [3.118, 8.052, 9.807], [2.77, 6.454, 9.946], [3.01, 3.944, 6.643], [10.464, 6.344, 6.792], [6.355, 4.455, 5.428], [4.367, 0.51, 7.206], [10.12, 4.986, 12.644], [0.343, 1.083, 10.278], [6.433, 6.152, 9.292], [2.219, 2.569, 6.954], [7.271, 3.165, 5.842], [0.346, 2.372, 9.283], [5.032, 9.727, 10.675], [9.401, 7.14, 5.786], [5.075, 1.674, 8.108], [5.573, 7.199, 19.217], [9.141, 10.066, 24.374], [5.796, 1.843, 19.236], [2.331, 7.007, 19.231], [5.64, 8.603, 22.98], [9.147, 5.872, 20.64], [2.141, 0.826, 22.794], [2.142, 3.351, 22.982], [7.391, 0.86, 24.749], [7.475, 3.284, 19.46], [0.408, 1.909, 21.081], [8.402, 10.1, 18.833], [7.39, 7.484, 23.27], [3.889, 6.111, 24.741], [9.135, 2.058, 19.182], [7.342, 8.457, 19.449], [2.141, 10.068, 24.375], [3.892, 8.919, 24.801], [9.139, 0.82, 22.791], [5.638, 0.498, 20.757], [7.419, 1.965, 21.128], [4.91, 0.255, 16.494], [7.378, 4.703, 20.927], [0.398, 4.665, 20.73], [5.372, 0.559, 14.5], [3.891, 0.86, 24.745], [2.141, 8.601, 22.983], [7.381, 7.194, 21.127], [5.642, 6.077, 22.788], [2.2, 5.673, 20.746], [3.891, 2.236, 23.274], [9.141, 3.346, 22.985], [5.641, 4.82, 24.37], [7.388, 3.67, 24.8], [3.889, 7.487, 23.272], [0.321, 3.291, 19.187], [7.39, 8.918, 24.797], [3.904, 8.458, 19.597], [0.627, 4.503, 17.469], [0.392, 3.667, 24.8], [9.146, 7.416, 19.269], [5.642, 10.069, 24.374], [9.142, 8.598, 22.982], [0.388, 6.108, 24.75], [9.05, 0.583, 20.586], [0.486, 7.163, 21.055], [9.144, 6.07, 22.789], [1.922, 0.562, 20.445], [2.135, 6.075, 22.791], [3.891, 3.67, 24.8], [2.398, 4.042, 19.369], [0.621, 8.177, 19.226], [0.39, 7.481, 23.275], [4.414, 7.854, 15.402], [5.679, 5.849, 20.715], [3.799, 2.021, 20.828], [0.391, 8.917, 24.802], [7.39, 6.111, 24.741], [7.33, 9.864, 21.032], [2.14, 4.819, 24.373], [7.39, 2.233, 23.275], [7.336, 0.985, 15.389], [4.017, 4.666, 20.979], [0.391, 2.232, 23.274], [5.641, 3.353, 22.98], [3.771, 9.993, 20.917], [1.556, 1.606, 18.753], [0.25, 9.857, 20.422], [5.643, 0.827, 22.793], [9.141, 4.818, 24.374], [0.389, 0.858, 24.746], [3.813, 2.672, 17.77], [6.185, 5.816, 16.566], [2.281, 9.544, 18.834], [5.112, 2.485, 14.394], [9.656, 2.613, 15.948], [7.247, 2.887, 17.321], [4.107, 3.259, 19.408], [1.084, 6.793, 12.861], [6.899, 8.542, 17.247], [8.088, 5.884, 13.311], [6.706, 0.481, 17.572], [7.188, 7.546, 14.623], [0.486, 7.492, 17.271], [0.332, 5.912, 16.366], [1.691, 1.893, 15.146], [9.032, 4.556, 19.066], [7.982, 2.712, 15.661], [3.602, 6.991, 12.899], [1.247, 0.473, 12.79], [9.28, 5.906, 15.553], [9.963, 2.313, 12.442], [6.141, 7.428, 16.011], [5.56, 9.702, 19.149], [5.583, 4.358, 19.123], [2.756, 0.982, 16.738], [3.912, 7.219, 21.2], [1.469, 5.887, 15.039]]}, "structure_after_r2SCAN": {"cell_angstrom": [10.5, 10.5, 30.0], "elements": "O Si O O O O O O O O O O O Si Si Si O O Si Si O O O O Si Si O Si Si O Si O Si O O O O Si O Si Si O O O Si O O O O O Si O O O O O O O Si O Si O Si O O Si Si Si Si O O O O Hf O O O Hf O O O Hf O O Hf O O Hf Hf O O Hf O O O O Hf O O O O Hf Hf O Hf O Hf Hf O Hf O O O Hf O O Hf O O Hf O O O Hf Hf O Hf O O O O Hf Hf O O Hf O O O O O Hf O O O O O O O W Ho O Ho Ho O O W O O W O O O O W O O Ho O O", "tags": "10011000111011110011001000001110011011000111110101101001111000011100110012112122211122112221111112212122222121121222112122112111221221122111222111111111111111111111111111", "positions_angstrom": [[7.167, 8.732, 11.783], [8.002, 7.991, 6.084], [7.133, 3.147, 7.455], [7.994, 6.503, 9.547], [3.924, 5.705, 10.744], [8.863, 3.274, 5.548], [6.727, 7.056, 5.698], [1.797, 2.548, 8.534], [9.416, 7.652, 12.52], [3.1, 2.205, 12.681], [5.603, 7.576, 9.389], [3.029, 1.208, 6.62], [9.287, 10.304, 12.07], [5.853, 9.643, 12.001], [9.699, 3.776, 11.677], [4.488, 5.832, 12.253], [7.755, 9.486, 5.423], [6.931, 1.698, 5.198], [4.423, 3.092, 12.994], [3.538, 8.248, 13.899], [6.109, 5.636, 7.83], [7.339, 0.576, 7.559], [10.416, 3.651, 10.218], [2.779, 5.827, 8.436], [5.842, 5.8, 6.243], [6.678, 1.872, 8.326], [9.803, 2.257, 8.003], [6.895, 0.259, 6.0], [4.481, 8.77, 9.444], [3.248, 0.274, 14.451], [2.199, 1.306, 13.714], [10.271, 7.116, 8.216], [10.006, 3.238, 6.685], [1.986, 8.5, 13.974], [5.524, 3.028, 11.821], [5.298, 10.439, 6.002], [3.962, 4.605, 13.182], [6.692, 3.478, 10.822], [10.113, 4.796, 7.13], [2.876, 5.554, 6.836], [8.895, 7.682, 8.874], [6.182, 4.772, 10.054], [8.058, 3.983, 11.571], [7.045, 2.199, 9.863], [8.788, 8.84, 11.622], [7.492, 4.019, 14.333], [8.03, 8.326, 7.669], [1.394, 6.379, 10.79], [1.516, 6.285, 6.251], [4.83, 9.142, 13.266], [10.413, 0.924, 11.842], [4.183, 9.732, 8.168], [6.237, 0.532, 12.682], [0.881, 2.665, 6.036], [4.234, 6.1, 6.113], [9.206, 8.727, 10.054], [6.041, 6.079, 12.432], [3.094, 8.054, 9.801], [2.721, 6.463, 9.928], [3.01, 3.944, 6.643], [10.464, 6.344, 6.792], [6.355, 4.455, 5.428], [4.367, 0.51, 7.206], [10.08, 5.011, 12.622], [0.292, 1.096, 10.262], [6.424, 6.166, 9.284], [2.219, 2.569, 6.954], [7.271, 3.165, 5.842], [0.342, 2.385, 9.269], [4.981, 9.736, 10.658], [9.401, 7.14, 5.786], [5.075, 1.674, 8.108], [5.458, 7.275, 19.064], [9.024, 10.13, 24.219], [5.686, 1.915, 19.096], [2.217, 7.079, 19.08], [5.523, 8.666, 22.825], [9.027, 5.945, 20.477], [2.023, 0.889, 22.639], [2.024, 3.414, 22.827], [7.274, 0.923, 24.594], [7.366, 3.359, 19.304], [0.305, 1.971, 20.942], [8.276, 10.196, 18.703], [7.272, 7.548, 23.115], [3.772, 6.174, 24.586], [9.031, 2.142, 19.051], [7.23, 8.537, 19.304], [2.024, 10.131, 24.22], [3.775, 8.982, 24.646], [9.022, 0.883, 22.636], [5.528, 0.565, 20.605], [7.302, 2.034, 20.978], [4.773, 0.315, 16.453], [7.261, 4.777, 20.773], [0.278, 4.743, 20.574], [5.258, 0.551, 14.445], [3.774, 0.924, 24.59], [2.024, 8.664, 22.828], [7.255, 7.262, 20.978], [5.524, 6.14, 22.634], [2.084, 5.753, 20.593], [3.773, 2.299, 23.12], [9.023, 3.409, 22.83], [5.524, 4.883, 24.216], [7.27, 3.733, 24.645], [3.772, 7.55, 23.117], [0.207, 3.365, 19.035], [7.272, 8.982, 24.642], [3.788, 8.54, 19.432], [0.504, 4.507, 17.313], [0.275, 3.73, 24.645], [9.026, 7.5, 19.127], [5.524, 10.132, 24.219], [9.025, 8.661, 22.827], [0.271, 6.172, 24.595], [8.936, 0.654, 20.436], [0.375, 7.235, 20.898], [9.027, 6.133, 22.634], [1.799, 0.627, 20.29], [2.018, 6.138, 22.636], [3.774, 3.733, 24.645], [2.285, 4.13, 19.229], [0.508, 8.244, 19.058], [0.273, 7.544, 23.12], [4.307, 7.872, 15.365], [5.562, 5.924, 20.558], [3.687, 2.092, 20.676], [0.274, 8.98, 24.647], [7.273, 6.174, 24.586], [7.22, 9.93, 20.904], [2.023, 4.882, 24.218], [7.272, 2.296, 23.12], [7.218, 0.991, 15.31], [3.903, 4.739, 20.842], [0.274, 2.296, 23.119], [5.523, 3.416, 22.825], [3.648, 10.059, 20.763], [1.455, 1.684, 18.612], [0.127, 9.928, 20.259], [5.526, 0.89, 22.638], [9.024, 4.881, 24.219], [0.271, 0.921, 24.591], [3.71, 2.76, 17.631], [6.136, 5.87, 16.518], [2.156, 9.617, 18.677], [5.036, 2.483, 14.373], [9.504, 2.664, 15.766], [7.126, 2.941, 17.188], [3.986, 3.341, 19.267], [0.996, 6.813, 12.788], [6.802, 8.642, 17.122], [8.033, 5.918, 13.215], [6.596, 0.561, 17.453], [7.101, 7.555, 14.541], [0.367, 7.499, 17.132], [0.23, 5.924, 16.216], [1.641, 2.003, 15.052], [8.911, 4.641, 18.91], [7.826, 2.752, 15.509], [3.526, 6.996, 12.869], [1.179, 0.52, 12.746], [9.185, 5.912, 15.392], [9.872, 2.341, 12.414], [6.055, 7.468, 15.929], [5.455, 9.778, 19.021], [5.459, 4.434, 18.98], [2.655, 1.064, 16.64], [3.797, 7.294, 21.041], [1.393, 5.894, 14.919]]}, "notes_on_the_results": {"known_limit": "Where our DFT code holds a lanthanide's 4f shell in the core, it uses pslibrary's PAW files with an added f projector. That projector was set by agreement with VASP, so a repeat in VASP isn't wholly independent. "}, "run_times": ["melt and quench of 2 cells with the learned potential PET-MAD, 64 runs (170 atoms): 2,266 to 6,085 s each on 4 vCPUs (AMD EPYC, Intel Xeon).", "r²SCAN relaxation in our DFT code, 127 runs (170 atoms): 151 to 2,371 s each on 16 vCPUs (AMD EPYC, Intel Xeon).", "HSE06 single point in our DFT code, 4 runs (170 atoms): 523 to 592 s each on 16 vCPUs (AMD EPYC)."]}